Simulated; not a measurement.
{"formula": "Cu2AgAu", "space_group": "Fm-3m", "property": "Mössbauer parameters", "of": {"nucleus": "197Au"}, "method": {"name": "r²SCAN", "program": "dft", "known_error": "In our tests on ten salts, and no alloy, its splittings missed the measured ones by 0.4 mm/s on average, and by as much where they were small."}, "notes": ["The parameters are for atoms at rest. They are calculated with harder PAW data than usual. Velocities are for the γ ray of 77.3 keV.", "The values leave out spin–orbit coupling."], "values": {"sites": {"Au": {"isomer_shift_mm_per_s": null, "quadrupole_splitting_mm_per_s": 0}}}, "structure": {"cell": {"a": 6.134}, "sites": [["Cu", "8c", 0.25, 0.25, 0.25], ["Ag", "4a", 0, 0, 0], ["Au", "4b", 0.5, 0.5, 0.5]], "relaxed_in": "r²SCAN", "starting_structure": "a calculated one from the Alexandria database"}, "ground_state": {"method": "r²SCAN", "program": "dft", "energy_above_hull_meV_per_atom": 63, "magnetic_order": "none"}, "notes_on_the_results": {"notes": ["At Au the isomer shift comes out as +2.43 mm/s.", "By Löwdin's projections, Au's d orbitals hold 9.77 electrons. These counts move charge from anions to cations, so they compare only between sites with like neighbours, and to about 0.03 electron.", "The isomer shift is against a source in Pt, from the density at the nucleus by a straight line that is fitted to the measured shifts of 12 sites. It misses those by nearly a fifth of their range, so the shift isn't given as a value."]}, "run_times": {"this_property": ["r²SCAN single point with electric field gradients, 2 runs (4 atoms, 800 eV cutoff): 44 s (19×19×19 k-mesh) and 58 s (26×26×26 k-mesh) on 4 vCPUs (Intel Xeon).", "r²SCAN single point (4 atoms, 15×15×15 k-mesh): 21 s on 4 vCPUs (Intel Xeon).", "Together these used 8.2 vCPU-minutes."]}}